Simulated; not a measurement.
{"formula": "O", "space_group": "Fmmm", "property": "altermagnetism and spin splitting", "method": {"name": "r²SCAN+rVV10", "program": "dft", "known_error": "Its classing of a given order agreed with a second analysis for all 137 antiferromagnets in our tests, so it is as sure as the calculated order and structure."}, "notes": ["The remaining notes are on the crystal's structure and ground state.", "Where the moments lie on non-metals, the gap in r²SCAN+rVV10 can be far narrower than a hybrid functional's.", "r²SCAN+rVV10 can choose the wrong magnetic order, or give one to a crystal that really has none."], "values": {"is_altermagnet": false, "largest_spin_moment_within_a_sphere_μB": 0.54}, "structure": {"cell": {"a": 3.349, "b": 4.435, "c": 7.37}, "sites": [["O", "8i", 0, 0, 0.0818]], "relaxed_in": "r²SCAN+rVV10", "starting_structure": "a calculated one from the Materials Project"}, "ground_state": {"method": "r²SCAN+rVV10", "program": "dft", "energy_above_hull_meV_per_atom": 0, "magnetic_order": "antiferromagnetic"}, "notes_on_the_results": {"notes": ["In the calculated order, spins are parallel out to 1.21 Å, and opposed in all of the O–O pairs at 2.78 Å and in all at 2.99 Å. The real crystal's pattern can be another.", "It isn't an altermagnet, since a translation takes one spin's atoms to the other's, which makes the two spins' bands the same at every k-point. None of the orders that were searched is one.", "The remaining notes are on the crystal's structure and ground state.", "The crystal's relaxation began in space group R-3m with 2 atoms in the primitive cell, and didn't keep that symmetry."]}}